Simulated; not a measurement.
{"formula": "Na2B8O13", "space_group": "P2_1/c", "property": "relaxed structure and ground state", "method": {"name": "LDA", "program": "dft", "in_general": "The crystal is relaxed with density functional theory in a plane-wave PAW code, using LDA, the local density approximation, with spin. DFT starts from a learned potential's guess (PET-MAD or PET-OMat) where that lies near the starting structure, and from the starting structure too where the guess goes far. A few collinear magnetic orders are tried wherever a moment survives, and the relaxation keeps the starting symmetry unless such an order lowers it. All this is at 0 K, for perfectly ordered crystals, without zero-point energy, spin–orbit coupling, a Hubbard U or long-range dispersion forces.", "caveats": ["Its PAW files were made for PBE, and in tests two programs' LDA formation energies typically differed by 0.01 eV per atom, and by 0.02 in oxides."]}, "structure": {"cell": {"a": 8.246, "b": 17.544, "c": 6.407, "beta": 100.13}, "sites": [["Na", "4e", 0.0104, 0.1343, 0.3915], ["Na", "4e", 0.4351, 0.5997, 0.4606], ["B", "4e", 0.0355, 0.6716, 0.5255], ["B", "4e", 0.1766, 0.0817, 0.9123], ["B", "4e", 0.1909, 0.0119, 0.5675], ["B", "4e", 0.2158, 0.219, 0.9008], ["B", "4e", 0.2599, 0.5056, 0.7228], ["B", "4e", 0.2691, 0.7468, 0.9597], ["B", "4e", 0.3184, 0.6082, 0.9864], ["B", "4e", 0.4604, 0.2003, 0.4321], ["O", "4e", 0.0268, 0.1013, -0.0049], ["O", "4e", 0.0509, 0.2315, 0.9075], ["O", "4e", 0.128, 0.062, 0.6906], ["O", "4e", 0.1795, 0.687, 0.4528], ["O", "4e", 0.1842, 0.0356, 0.3608], ["O", "4e", 0.207, 0.6761, 0.9509], ["O", "4e", 0.2488, 0.5583, 0.129], ["O", "4e", 0.2733, 0.0219, 0.0295], ["O", "4e", 0.2841, 0.1499, 0.9178], ["O", "4e", 0.2962, 0.2143, 0.3751], ["O", "4e", 0.3321, 0.5736, 0.7854], ["O", "4e", 0.4366, 0.7411, 0.4801], ["O", "4e", 0.4803, 0.631, 0.0974]], "relaxed_in": "LDA", "starting_structure": "a measured one from the Crystallography Open Database", "before_relaxation": {"space_group": "P2_1/c", "cell": {"a": 8.429, "b": 17.796, "c": 6.542, "beta": 96.49}, "sites": [["Na", "4e", 0.0367, 0.1374, 0.4181], ["Na", "4e", 0.4234, 0.5994, 0.459], ["B", "4e", 0.0231, 0.6733, 0.5148], ["B", "4e", 0.1859, 0.0818, 0.9384], ["B", "4e", 0.199, 0.0115, 0.5938], ["B", "4e", 0.2327, 0.216, 0.9183], ["B", "4e", 0.2561, 0.5058, 0.7429], ["B", "4e", 0.2626, 0.7448, 0.9731], ["B", "4e", 0.3181, 0.6079, 0.9918], ["B", "4e", 0.4724, 0.2023, 0.4463], ["O", "4e", 0.0363, 0.1046, 0.0232], ["O", "4e", 0.0693, 0.2287, 0.9068], ["O", "4e", 0.1474, 0.0622, 0.7236], ["O", "4e", 0.171, 0.691, 0.4608], ["O", "4e", 0.1824, 0.0334, 0.3888], ["O", "4e", 0.2062, 0.6745, 0.969], ["O", "4e", 0.2563, 0.5578, 0.1435], ["O", "4e", 0.2702, 0.0218, 0.0526], ["O", "4e", 0.2964, 0.148, 0.9417], ["O", "4e", 0.3143, 0.2179, 0.403], ["O", "4e", 0.3257, 0.573, 0.7921], ["O", "4e", 0.4237, 0.7405, 0.4891], ["O", "4e", 0.4761, 0.6324, 0.0766]]}}, "values": {"volume_Å3_per_atom": 9.92, "density_g_per_cm3": 2.48, "formation_energy_eV_per_atom": -2.676, "band_gap_eV": 5.36, "least_direct_gap_eV": 5.36, "magnetic_order": "none"}, "measured": ["The calculation began from the structure of COD 8103738 (Zeitschrift fuer Kristallographie (149,1979-) 217 444 2002)."], "notes_on_the_results": {"notes": ["Relaxed Na₂B₈O₁₃: space group P2_1/c, 92 atoms in the primitive cell, 9.92 Å³ per atom, 2.48 g/cm³", "Neighbours: Na1 has 8 O at 2.28 to 2.76 Å. Na2 has 8 O at 2.43 to 2.76 Å. B1, B3, B4, B5, B6 and B8 have 3 O at 1.33 to 1.39 Å. B2 and B7 have 4 O at 1.45 to 1.50 Å. O1, O2, O3, O9, O11, O12 and O13 have 2 B at 1.33 to 1.49 Å (117 to 131° apart) and 1 Na at 2.36 to 2.63 Å. O4, O7 and O8 have 2 B at 1.35 to 1.45 Å (122 to 130° apart) and 2 Na at 2.50 to 2.76 Å. O5 and O6 have 2 B at 1.34 to 1.50 Å (121° apart) and 1 Na at 2.28 to 2.33 Å. O10 has 2 B at 1.36 and 1.37 Å (127° apart) and 1 Na at 2.76 Å. The shortest Na–B distance is 2.71 Å and Na–Na 3.67 Å.", "Formation energy: −2.676 eV per atom, from bcc Na (space group Im-3m), α-rhombohedral B (space group R-3m) and O₂ molecules.", "Magnetism: no moments survive from a start with parallel spins.", "Band gap (LDA): 5.36 eV, direct, at Γ."]}, "run_times": {"this_calculation": ["The learned potential PET-MAD, first guess at the structure, which DFT may not use (92 atoms): 47 s on 4 vCPUs (AMD EPYC).", "LDA single point, 2 runs (92 atoms): 44 s (48 k-points) and 51 s (12 k-points, spin-polarised) on 16 vCPUs (Intel Xeon).", "LDA relaxation (92 atoms, 12 k-points, 9 steps): 47 s on 16 vCPUs (AMD EPYC).", "LDA single point with band energies, 2 runs (92 atoms, 12 k-points): 12 s (bands at 5 k-points) and 31 s (bands at 42 k-points) on 16 vCPUs (Intel Xeon).", "Together these used 52 vCPU-minutes."]}}